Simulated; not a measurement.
{"formula": "AgZn2AlO4", "space_group": "I-42m", "property": "effective masses", "method": {"name": "r²SCAN without spin–orbit coupling or phonons, as the bare bands' conductivity masses, averaged over each edge's carriers at 300 K", "program": "The DFT code and BoltzTraP2 26.3.1"}, "notes": ["A carrier's mass is the harmonic mean over directions.", "The distance to the next band is the least at one k-point, among the states within 0.1 eV of the edge.", "Coordinates of k are in the reciprocal axes of the conventional cell.", "The remaining notes are on the crystal's structure and ground state.", "r²SCAN puts Cu's and Ag's filled d levels too high, so such a compound's gap is typically 0.8 to 1.5 eV too narrow, and can close."], "caution": "Some of these results are doubtful; see the notes after them.", "structure": {"cell": {"a": 4.816, "c": 8.355}, "sites": [["Ag", "2a", 0, 0, 0], ["Zn", "4d", 0, 0.5, 0.25], ["Al", "2b", 0, 0, 0.5], ["O", "8i", 0.2025, 0.2025, 0.3679]], "relaxed_in": "r²SCAN", "starting_structure": "a calculated one from the Alexandria database"}, "values": {"electron_mass_mₑ": 0.28, "electron_masses_by_direction_mₑ": {"in the ab plane": 0.29, "along c": 0.27}, "electron_density_of_states_mass_mₑ": 0.27, "effective_density_of_conduction_states_at_300_K_per_cm3": 3.6e+18, "conduction_bottom_at": "Γ", "distance_to_the_next_conduction_band_eV": 4.5, "hole_mass_mₑ": 2.7, "hole_masses_by_direction_mₑ": {"in the ab plane": 2.0, "along c": 7.4}, "hole_density_of_states_mass_mₑ": 7.0, "effective_density_of_valence_states_at_300_K_per_cm3": 4.7e+20, "valence_top_at": "near k = (0.63, 0, 0)", "distance_to_the_next_valence_band_eV": 0.66}, "ground_state": {"method": "r²SCAN", "program": "dft", "energy_above_hull_meV_per_atom": 91, "magnetic_order": "none"}, "notes_on_the_results": {"notes": ["The gap of these bands, 0.77 eV, is well under HSE06's with spin–orbit coupling, 1.88, so a light band's mass is probably too light."], "on_the_method": {"known_error": "These bands' gap is far from HSE06's, which our tests don't cover, and a light band's mass can then be off by a factor of two or more."}}, "run_times": {"this_property": ["r²SCAN single point with band energies, 3 runs (8 atoms, 245 k-points): from 7 s (bands at 39 k-points) to 12 s (bands at 103 k-points) on 4 vCPUs (AMD EPYC), summing to 29 s.", "r²SCAN single point with band energies, 3 runs (8 atoms, 245 k-points): from 6 s to 11 s (both of those: bands at 320 k-points) on 16 vCPUs (AMD EPYC), summing to 27 s.", "BoltzTraP2, band interpolation and Boltzmann transport (8 atoms, 2 bands, 457 irreducible k-points): 20 s on 4 vCPUs (Intel Xeon).", "Together these used 10 vCPU-minutes."]}}